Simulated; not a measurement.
{"formula": "Mg2Pb", "space_group": "Fm-3m", "property": "an insulator's quasiparticle gap, as photoemission measures it", "method": {"name": "G₀W₀, starting from the crystal as relaxed in r²SCAN", "program": "dft", "settings": {"start": "r²SCAN"}, "as_run": ["G₀W₀ from r²SCAN, by the DFT code, on the structure that r²SCAN relaxed in the DFT code, with the screening's full dependence on frequency and without spin–orbit coupling or phonons."], "by_quantity": ["band gap, least direct gap: G₀W₀ from r²SCAN"], "in_general": "One step of many-body perturbation theory corrects a starting functional's band edges for screened exchange and correlation. Excitons, phonons and spin–orbit coupling, which usually lower absorption edges, are left out. Started from r²SCAN it averaged 0.1 eV above 24 simple solids' measured gaps, and started from HSE06 0.3, scattering by 0.2. From r²SCAN, shallow filled d levels left gaps too narrow, by 1.4 eV in CuCl and 0.5 in ZnO, probably partly because our basis is incomplete. The DFT code calculates the quasiparticle levels. Our own scripts extrapolate them in plane waves and k-points, interpolate the corrections onto the crystal's denser bands, and for heavy atoms may estimate spin–orbit coupling from its effect in r²SCAN."}, "notes": ["G₀W₀ from r²SCAN, by the DFT code, on the structure that r²SCAN relaxed in the DFT code, with the screening's full dependence on frequency and without spin–orbit coupling or phonons."], "caution": "Some of these results are doubtful; see the notes after them.", "structure": {"cell": {"a": 6.828}, "sites": [["Mg", "8c", 0.25, 0.25, 0.25], ["Pb", "4a", 0, 0, 0]], "relaxed_in": "r²SCAN", "starting_structure": "a measured one from the Crystallography Open Database"}, "values": {"band_gap_by_G₀W₀_from_r²SCAN_in_eV": 0.42, "least_direct_gap_by_G₀W₀_from_r²SCAN_in_eV": 0.72, "excess_of_the_least_direct_gap_over_the_band_gap_by_G₀W₀_from_r²SCAN_in_eV": 0.3}, "notes_on_the_results": {"notes": ["Band gap by G₀W₀: 0.42 eV, indirect, from Γ to X. The least direct gap is 0.72 eV, at Γ.", "In r²SCAN, G₀W₀'s two edge states lie 0.27 eV apart. With bare exact exchange in place of r²SCAN's exchange and correlation they would lie 3.9 eV apart, so screening takes back 3.5 eV. The quasiparticles' weights Z are 0.76 at the top and 0.76 at the bottom.", "Convergence: 128 k-points, with the screening and the empty bands cut off at 100 eV, give an unconverged 0.28 eV. Extrapolating the mesh, from 64 and 128 points, changes that by 0.00 eV. Extrapolating the basis, by runs with harder PAW files and cutoffs of up to 400 eV on a coarser mesh, and by a remainder that is fitted to higher cutoffs in small cells, changes it by +0.13 eV. The numerical error is about ±0.05 eV, mostly from the basis.", "So narrow a gap in r²SCAN screens too strongly, and one step of GW from it is unreliable. Spin–orbit coupling on Pb can narrow the gap by tenths of an eV or more where its p or d states form a band edge, above all a degenerate one. It leaves r²SCAN with little or no gap, so its effect isn't estimated."], "on_the_method": {"caveats": ["So narrow a gap in r²SCAN screens too strongly, and one step of GW from it is unreliable.", "The numerical error is about ±0.05 eV, mostly from the basis."], "uncertainty_of_the_calculation": {"band gap": "0.05 eV"}}}, "run_times": {"this_calculation": ["G₀W₀@r²SCAN quasiparticle energies with their ground state, 6 runs (3 atoms): from 7 s (2×2×2 k-mesh, 198 bands, 100 eV screening cutoff) to 3.2 min (2×2×2 k-mesh, 1,467 bands, 400 eV screening cutoff) on 4 vCPUs (Intel Xeon), summing to 7.2 min.", "r²SCAN single point with band energies (3 atoms, 7×7×7 k-mesh, bands at 9 k-points): 7 s on 4 vCPUs (Intel Xeon).", "r²SCAN+SOC single point with band energies (3 atoms, 6×6×6 k-mesh, with a search for the band edges over many further k-points): 32 s on 4 vCPUs (Intel Xeon).", "Together these used 31 vCPU-minutes."]}}